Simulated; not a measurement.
{"formula": "Y2Pd3GaAl4", "space_group": "P-4m2", "property": "relaxed structure and formation energy", "method": {"name": "r²SCAN", "program": "dft", "known_error": "On alloys and other crystals with few anions or none in our tests, it missed measured formation enthalpies by 0.05 eV per atom and volumes by 1.5% on average. Its competing phases and elements may have used any of our builds. Put on one zero, their energies agreed within 0.13 meV per atom in nine of ten, but about one magnetic run in fifty ended in another state."}, "notes": ["A learned potential took the relaxation's first steps, and DFT finished it. No distortion of lower symmetry was looked for, except any that an order of spins or orbitals brings, so the crystal may be unstable against one.", "The hull is built from a list of measured and predicted phases of these elements, in the same method. Most of those were relaxed by a learned potential and then loosely by DFT, which in a few left the potential's cell as it was.", "In our tests the cohesive energies of 22 transition metals missed by 0.4 eV per atom on average, and a compound carries its elements' errors in proportion.", "The states at the Fermi level are averaged over about 0.1 eV.", "A label such as Pd1 counts that element's sites, in the structure's order.", "Our list of phases has no other structure of this formula, so none was compared."], "values": {"formation_energy_eV_per_atom": -0.821, "energy_above_hull_meV_per_atom": 72, "cohesive_energy_eV_per_atom": 4.6, "band_gap_eV": 0.0, "states_at_fermi_level_per_eV_per_atom": 0.55, "unenhanced_sommerfeld_coefficient_mJ_per_K2_per_mol_of_atoms": 1.3, "density_g_per_cm3": 6.06, "volume_Å3_per_atom": 18.5, "magnetic_order": "none", "dimensions_of_bonding": 3, "is_polar": false, "nearest_neighbours_Å": {"Pd–Al": 2.43, "Ga–Al": 2.55, "Y–Al": 3.19}, "neighbours": {"Y": "8 Al (4 at 3.19 and 4 at 3.36 Å), 6 Pd (4 at 3.21 and 2 at 3.37 Å) and 2 Ga at 3.37 Å", "Pd1": "4 Al at 2.55 Å, 4 Ga at 2.96 Å and 4 Y at 3.37 Å [distorted cuboctahedron]", "Pd2": "5 Al (1 at 2.43 and 4 at 2.51 Å) and 4 Y at 3.21 Å", "Ga": "4 Al at 2.55 Å, 4 Pd at 2.96 Å and 4 Y at 3.37 Å [distorted cuboctahedron]", "Al1 and Al2": "4 Pd at 2.51 Å, 4 Al at 2.96 Å and 4 Y at 3.36 Å [distorted cuboctahedron]", "Al3": "3 Pd (1 at 2.43 and 2 at 2.55 Å), 2 Ga at 2.55 Å and 4 Y at 3.19 Å"}, "lowest_mixture_of_other_formulas": [{"formula": "YPd2Al3", "space_group": "P6/mmm", "share_of_atoms": 0.8, "formation_energy_eV_per_atom": -0.902, "structure_is_by_analogy": true}, {"formula": "YGa2", "space_group": "P6/mmm", "share_of_atoms": 0.1, "formation_energy_eV_per_atom": -0.773, "structure_is_from": "the Materials Project"}, {"formula": "YPdGa", "space_group": "Pnma", "share_of_atoms": 0.1, "formation_energy_eV_per_atom": -0.944, "structure_is_from": "the Materials Project"}], "energy_above_that_mixture_meV_per_atom": 72}, "structure": {"cell": {"a": 4.189, "c": 10.545}, "sites": [["Y", "2g", 0, 0.5, 0.251], ["Pd", "1a", 0, 0, 0], ["Pd", "2g", 0, 0.5, 0.6313], ["Ga", "1b", 0.5, 0.5, 0], ["Al", "1c", 0.5, 0.5, 0.5], ["Al", "1d", 0, 0, 0.5], ["Al", "2g", 0, 0.5, 0.8619]], "relaxed_in": "r²SCAN", "before_relaxation": {"source": "a calculated one from the Alexandria database", "space_group": "P-4m2", "cell": {"a": 4.215, "c": 10.589}, "sites": [["Y", "2g", 0, 0.5, 0.25], ["Pd", "1a", 0, 0, 0], ["Pd", "2g", 0, 0.5, 0.6308], ["Ga", "1b", 0.5, 0.5, 0], ["Al", "1c", 0.5, 0.5, 0.5], ["Al", "1d", 0, 0, 0.5], ["Al", "2g", 0, 0.5, 0.8611]]}}, "notes_on_the_results": {"notes": ["The formation energy is relative to hcp Y (ferromagnetic in r²SCAN, unlike the real metal; the moments lower that metal by about 40 meV per Y atom), fcc Pd (ferromagnetic in r²SCAN, unlike the real metal; the moments lower that metal by about 10 meV per Pd atom), α-Ga and fcc Al.", "No lower state came from starting with parallel or opposed spins."]}, "run_times": {"relaxation_and_ground_state": ["The learned potential PET-MAD, first guess at the structure, which DFT may not use (10 atoms): 17 s on 4 vCPUs (AMD EPYC).", "r²SCAN single point, 8 runs (10 atoms): from 11 s (196 k-points, light settings) to 25 s (196 k-points, spin-polarised, light settings) on 4 vCPUs (AMD EPYC), summing to 2.5 min.", "r²SCAN single point, 4 runs (20 atoms, spin-polarised, light settings): from 16 s (98 k-points) to 31 s (108 k-points) on 16 vCPUs, summing to 92 s.", "r²SCAN relaxation (10 atoms, 196 k-points, 6 steps): 28 s on 4 vCPUs (AMD EPYC).", "r²SCAN single point with band energies (10 atoms, 256 k-points, bands at 126 k-points): 13 s on 16 vCPUs (AMD EPYC).", "Together these used 41 vCPU-minutes."]}}